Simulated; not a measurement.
{"formula": "FeSbTe", "space_group": "P2_1/c", "property": "relaxed structure and formation energy", "method": {"name": "r²SCAN", "program": "dft", "known_error": "On compounds other than oxides and halides in our tests, it missed measured formation enthalpies by 0.06 eV per atom and volumes by 1.6% on average. Its competing phases and elements may have used any of our builds. Put on one zero, their energies agreed within 0.13 meV per atom in nine of ten, but about one magnetic run in fifty ended in another state."}, "notes": ["A learned potential took the relaxation's first steps, and DFT finished it. No distortion of lower symmetry was looked for, except any that an order of spins or orbitals brings, so the crystal may be unstable against one.", "The values with spin–orbit coupling rest on a further run, with no atom moved. All the others leave it out.", "The hull is built from a list of measured and predicted phases of these elements, in the same method. Most of those were relaxed by a learned potential and then loosely by DFT, which in a few left the potential's cell as it was.", "In our tests the cohesive energies of 22 transition metals missed by 0.4 eV per atom on average, and a compound carries its elements' errors in proportion.", "A crystal with this formula and space group has been made, but this one began from another, predicted structure, and needn't have the same arrangement of atoms."], "caution": "Some of these results are doubtful; see the notes after them.", "structure": {"cell": {"a": 6.491, "b": 6.371, "c": 6.554, "beta": 114.84}, "sites": [["Fe", "4e", 0.2305, -0.0004, 0.2154], ["Sb", "4e", 0.1474, 0.1504, 0.8387], ["Te", "4e", 0.3518, 0.6341, 0.1273]], "relaxed_in": "r²SCAN", "before_relaxation": {"source": "a guess, made by putting other elements into a known structure and scaling its cell", "space_group": "P2_1/c", "cell": {"a": 6.572, "b": 6.468, "c": 6.606, "beta": 114.08}, "sites": [["Fe", "4e", 0.2147, 0.0093, 0.2076], ["Sb", "4e", 0.1431, 0.1479, 0.8376], ["Te", "4e", 0.3462, 0.6287, 0.1334]]}}, "values": {"formation_energy_eV_per_atom": 0.022, "energy_above_hull_meV_per_atom": 111, "cohesive_energy_eV_per_atom": 3.14, "band_gap_eV": 0.7, "gap_is_direct": false, "least_direct_gap_eV": 0.71, "density_g_per_cm3": 8.24, "volume_Å3_per_atom": 20.5, "magnetic_order": "none", "formation_energy_with_spin_orbit_eV_per_atom": 0.028, "band_gap_with_spin_orbit_eV": 0.68, "least_direct_gap_with_spin_orbit_eV": 0.69, "dimensions_of_bonding": 3, "is_polar": false, "nearest_neighbours_Å": {"Fe–Sb": 2.49, "Fe–Te": 2.6}, "neighbours": {"Fe": "3 Sb (1 at 2.49, 1 at 2.51 and 1 at 2.52 Å) and 3 Te (1 at 2.60, 1 at 2.61 and 1 at 2.62 Å)", "Sb": "3 Fe (1 at 2.49, 1 at 2.51 and 1 at 2.52 Å) and 3 Te (1 at 2.92, 1 at 3.39 and 1 at 3.45 Å) [3 more Te at 3.57 to 3.64 Å]", "Te": "3 Fe (1 at 2.60, 1 at 2.61 and 1 at 2.62 Å) and 3 Sb (1 at 2.92, 1 at 3.39 and 1 at 3.45 Å)"}, "shortest_distances_of_other_pairs_Å": {"Fe–Fe": 3.13, "Sb–Sb": 3.51}, "lowest_mixture_of_other_formulas": [{"formula": "FeTe", "space_group": "Cmme", "share_of_atoms": 0.667, "formation_energy_eV_per_atom": -0.134, "structure_is_from": "the Materials Project"}, {"formula": "Sb", "share_of_atoms": 0.333}], "energy_above_that_mixture_meV_per_atom": 111}, "measured": ["Measured: density 7.97 g/cm³ (arsenopyrite type, 298 K, X-ray density)."], "notes_on_the_results": {"notes": ["With a gap as narrow as this crystal's, r²SCAN can put the wrong valley lowest, as it does in Ge.", "Through its 3 Te, Fe shares edges with 1 Fe and 1 Sb, and corners with 4 Fe (Fe–Te–Fe 122 to 125°) and 7 Sb. Through its 3 Te, Sb shares edges with 1 Fe and 1 Sb, and corners with 7 Fe and 4 Sb (Sb–Te–Sb 124 to 145°).", "The formation energy is relative to ferromagnetic bcc Fe, rhombohedral Sb and trigonal Te.", "Another structure of this formula, one from the Materials Project in space group P2_1/c too but with its atoms arranged differently, lies 28 meV per atom below the crystal. That structure has a formation energy of −0.006 eV per atom and 21.1 Å³ per atom, and is listed with 12 atoms in its primitive cell. On its own mesh of k-points, that structure's gap is zero in r²SCAN (a full calculation may find another magnetic order, and a gap that differs by about 1 eV).", "No moments survive from a start with parallel spins.", "The band gap is indirect, from the zone-boundary point k = (0.5, 0, 0) to a point near k = (0.18, 0.35, 0.21). The least direct gap lies at the zone-boundary point k = (0.5, 0, 0). Here k is in the reciprocal axes of the conventional cell.", "Without spin–orbit coupling, a narrow gap in r²SCAN of a compound of Sb, Te, Hg or Tl can be too wide as well as too narrow."]}, "run_times": {"relaxation_and_ground_state": ["The learned potential PET-OMat, first guess at the structure, which DFT may not use (12 atoms): 6 s on 4 vCPUs (AMD EPYC).", "r²SCAN single point, 4 runs (12 atoms): from 12 s (48 k-points) to 35 s (180 k-points) on 4 vCPUs (Intel Xeon), summing to 1.9 min.", "r²SCAN relaxation (12 atoms, 72 k-points, 6 steps): 7 s on 16 vCPUs (Intel Xeon).", "r²SCAN single point with band energies, 2 runs (12 atoms, 96 k-points): 7 s (bands at 44 k-points) and 18 s (bands at 181 k-points) on 16 vCPUs (Intel Xeon).", "r²SCAN+SOC single point with band energies (12 atoms, 48 k-points, bands at 14 k-points): 21 s on 16 vCPUs (Intel Xeon).", "Together these used 22 vCPU-minutes."]}}